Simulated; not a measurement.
{"formula": "Sr3Fe2OsO9", "space_group": "P-3m1", "property": "Bader charges", "method": {"name": "r²SCAN+U (U = 2.5 eV on Fe), with Bader's analysis of the density", "program": "our DFT code", "known_error": "In our tests on over 100 crystals, our DFT code's and VASP's mean charges of an element differed by 0.01 e in the median, and by about 0.3 e at most, in perchlorates, where our DFT code's match a calculation with all the electrons."}, "notes": ["Sites are numbered by element in the order of the structure's list, and are given only where an element's atoms differ by 0.05 e or more.", "A Bader charge is not an oxidation state: in a salt it's usually smaller, and in an alloy it also counts how the atoms share the space.", "Our own script averages the atoms' charges, and gives any maximum of the density on a bond between two like atoms of a non-metal or metalloid to those atoms.", "Electrons between the atoms, as in an electride, count as an atom's unless the density has a maximum there.", "The values leave out spin–orbit coupling.", "The remaining notes are on the crystal's structure and ground state.", "The magnetic orders were compared without spin–orbit coupling, which is strong on Os, and can change which is lowest.", "r²SCAN+U can choose the wrong magnetic order, or give one to a crystal that really has none."], "caution": "The crystal's structure or ground state is in some doubt; see the notes after the results.", "structure": {"cell": {"a": 5.562, "c": 6.844}, "sites": [["Sr", "1a", 0, 0, 0], ["Sr", "2d", "1/3", "2/3", 0.3201], ["Fe", "2d", "1/3", "2/3", 0.8459], ["Os", "1b", 0, 0, 0.5], ["O", "3e", 0.5, 0, 0], ["O", "6i", 0.1627, 0.8373, 0.6599]], "relaxed_in": "r²SCAN+U (U = 2.5 eV on Fe)", "starting_structure": "a calculated one from the Alexandria database"}, "values": {"mean_charges_e": {"Sr": 1.64, "Fe": 1.91, "Os": 2.54, "O": -1.25}, "charges_of_unlike_sites_e": {"O1": -1.33, "O2": -1.21}, "mean_basin_volumes_Å3": {"Sr": 15.8, "Fe": 7.2, "Os": 9.6, "O": 12.4}}, "ground_state": {"method": "r²SCAN+U", "program": "our DFT code", "energy_above_hull_meV_per_atom": 0, "magnetic_order": "antiferromagnetic"}, "notes_on_the_results": {"notes": ["The remaining notes are on the crystal's structure and ground state.", "The Os ions lie on a symmetry axis and, by a rough count from the net moment, may have their d level partly filled. Uniform strains that split it led to no clearly lower state, but no run started from a Jahn–Teller distortion that alternates from ion to ion. So r²SCAN+U could have missed a gap that needs such a distortion, or an order of the orbitals or charges.", "The ground state's Fermi level lies about 0.6 eV above a gap of about 0.4 eV, with 4 electrons between them for every 30 atoms, and about 0.2 eV below a gap of about 0.6 eV, with 2 holes between them for every 30 atoms.", "The crystal comes out as a metal with its U, which suits insulators: a U favours moments, and an order of charges or orbitals that would open a gap can be missed."]}, "run_times": {"this_property": ["Our DFT code, r²SCAN+U single point with Bader charges (30 atoms, 243 k-points, spin-polarised): 59 s on 16 vCPUs (AMD EPYC)."]}}